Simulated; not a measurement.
{"formula": "RbBiMnTe3", "space_group": "P2_1/m", "property": "altermagnetism and spin splitting", "method": {"name": "r²SCAN+rVV10", "program": "dft", "known_error": "Its classing of a given order agreed with a second analysis for all 137 antiferromagnets in our tests, so it is as sure as the calculated order and structure."}, "notes": ["In the calculated order, spins are opposed in all of the Mn–Mn pairs at 3.15 Å and in none at 4.48 Å. The real crystal's pattern can be another.", "The values leave out spin–orbit coupling.", "The remaining notes are on the crystal's structure and ground state.", "Without spin–orbit coupling, the gap in r²SCAN+rVV10 of a compound of Pb, Bi or Po can be far wider than the real one, as it is in PbTe and Bi₂Te₃.", "With spin–orbit coupling a gap in r²SCAN+rVV10 is usually too narrow, so it needn't be nearer the real one than the gap without.", "r²SCAN+rVV10 can choose the wrong magnetic order, or give one to a crystal that really has none."], "caution": "The crystal's structure or ground state is in some doubt; see the notes after the results.", "values": {"is_altermagnet": false, "largest_spin_moment_within_a_sphere_μB": 4.29}, "structure": {"cell": {"a": 9.983, "b": 4.484, "c": 10.403, "beta": 107.25}, "sites": [["Rb", "2e", 0.2006, 0.25, 0.2405], ["Bi", "2e", 0.6687, 0.25, 0.1286], ["Mn", "2e", 0.0776, 0.25, 0.601], ["Te", "2e", 0.1118, 0.25, 0.8703], ["Te", "2e", 0.539, 0.25, 0.8313], ["Te", "2e", 0.7981, 0.25, 0.4693]], "relaxed_in": "r²SCAN+rVV10", "starting_structure": "a calculated one from the Alexandria database"}, "ground_state": {"method": "r²SCAN+rVV10", "program": "dft", "energy_above_hull_meV_per_atom": 10, "magnetic_order": "antiferromagnetic"}, "notes_on_the_results": {"notes": ["It isn't an altermagnet, since a translation takes one spin's atoms to the other's, which makes the two spins' bands the same at every k-point. None of the orders that were searched is one.", "The remaining notes are on the crystal's structure and ground state.", "The ground state's band edges weren't searched for again with spin–orbit coupling, so its gap with that may be too wide."]}}